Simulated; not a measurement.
{"formula": "V4W3Rh", "space_group": "Pmmm", "property": "Bader charges", "method": {"name": "r²SCAN, with Bader's analysis of the density", "program": "our DFT code", "known_error": "In our tests on over 100 crystals, our DFT code's and VASP's mean charges of an element differed by 0.01 e in the median, and by about 0.3 e at most, in perchlorates, where our DFT code's match a calculation with all the electrons."}, "notes": ["Sites are numbered by element in the order of the structure's list, and are given only where an element's atoms differ by 0.05 e or more.", "A Bader charge is not an oxidation state: in a salt it's usually smaller, and in an alloy it also counts how the atoms share the space.", "Our own script averages the atoms' charges, and gives any maximum of the density on a bond between two like atoms of a non-metal or metalloid to those atoms.", "Electrons between the atoms, as in an electride, count as an atom's unless the density has a maximum there.", "The values leave out spin–orbit coupling."], "values": {"mean_charges_e": {"V": 0.84, "W": -0.7, "Rh": -1.29}, "charges_of_unlike_sites_e": {"V1": 0.78, "V2": 0.92, "V3": 0.84, "W1": -0.76, "W2": -0.66}, "mean_basin_volumes_Å3": {"V": 10.0, "W": 18.4, "Rh": 18.4}}, "structure": {"cell": {"a": 3.053, "b": 4.324, "c": 8.602}, "sites": [["V", "1a", 0, 0, 0], ["V", "1c", 0, 0, 0.5], ["V", "2r", 0, 0.5, 0.2499], ["W", "1f", 0.5, 0.5, 0], ["W", "2s", 0.5, 0, 0.2543], ["Rh", "1h", 0.5, 0.5, 0.5]], "relaxed_in": "r²SCAN", "starting_structure": "a calculated one from the Alexandria database"}, "ground_state": {"method": "r²SCAN", "program": "our DFT code", "energy_above_hull_meV_per_atom": 51, "magnetic_order": "none"}, "run_times": {"this_property": ["Our DFT code, r²SCAN single point with Bader charges (8 atoms, 704 k-points): 35 s on 4 vCPUs (AMD EPYC)."]}}